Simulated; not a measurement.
{"formula": "Cs4NdPm3Se8", "space_group": "R-3m", "property": "band gap", "method": {"name": "HSE06, without phonons or spin–orbit coupling", "program": "our DFT code", "known_error": "In our tests on six semiconductors with 4f electrons in the core, HSE06's gap was narrower than the measured one, mostly an edge of absorption, by 0.35 eV on average and by up to 0.6."}, "notes": ["Whether the gap is direct is left open, since the calculated cell is nearly 4 copies of a smaller one, whose bands it folds together.", "Real 4f levels can lie within the gap, and absorb light below it.", "The remaining notes are on the crystal's structure and ground state.", "Nd and Pm are calculated as trivalent, with their 4f electrons held in the core, so those moments and levels are left out. Their PAW files are pslibrary's, regenerated with an added f projector that was set by agreement with VASP."], "values": {"band_gap_eV": 2.56, "gap_type": null, "least_direct_gap_eV": null}, "structure": {"cell": {"a": 8.652, "c": 25.011}, "sites": [["Cs", "3a", 0, 0, 0], ["Cs", "9e", 0.5, 0, 0], ["Nd", "3b", 0, 0, 0.5], ["Pm", "9d", 0.5, 0, 0.5], ["Se", "6c", 0, 0, 0.2303], ["Se", "18h", 0.1659, 0.8341, 0.1028]], "relaxed_in": "r²SCAN+rVV10", "starting_structure": "a calculated one from the Alexandria database"}, "ground_state": {"method": "r²SCAN+rVV10", "program": "our DFT code", "energy_above_hull_meV_per_atom": 1, "band_gap_eV": 2.08, "magnetic_order_without_4f_moments": "none"}, "run_times": {"this_property": ["Our DFT code, HSE06 single point with band energies (16 atoms, 25 k-points, bands at 2 k-points): 2.4 min on 16 vCPUs (AMD EPYC)."]}}